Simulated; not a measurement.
{"material": "amorphous Zr₃₇Y₃₃La₃₀ oxide", "family": "amorphous high-κ oxides", "design": {"base": "Zr", "second": "Y", "second_percent": 33, "third": "La", "third_percent": 30, "fourth": null, "fourth_percent": 0, "nitrogen": 0}, "nominal_atomic_percent": {"La": 11.17, "O": 62.76, "Y": 12.29, "Zr": 13.78}, "method": "One cell of this glass, which learned potentials quenched from the melt and DFT then relaxed. One cell's values scatter about the glass's. Springs kept the hot anions from pairing. So fast a quench leaves more disorder than a real glass has, and the composition may really crystallise or unmix. VASP then calculated the cells in r²SCAN+rVV10 at one k-point, without spin. A cell counts as relaxed if no force is over 0.15 eV/Å. A learned potential proposes how the ions follow a strain or a field, and directions in which it slides are pinned. That can leave one cell's modulus a fifth too high. The moduli are Voigt's averages, an upper bound. Neighbours are counted within 1.32 times the cation's usual distance to its three nearest anions, and their means are over the cations. The mean bond length averages each kind of bond's median. The formation energy is from the elements' crystals and molecules, whose runs had their own cutoff and k-meshes, with no correction. The electrons' responses are plain r²SCAN's. The spectrum is of independent electrons on a finer mesh, with the empty bands raised by HSE06's shift. Tauc's line is fitted where α is 30,000 to 200,000 per cm, and no gap is given where it ends well below the cells' lowest transitions. The index is at 633 nm, from ε∞ in a finite field, with that spectrum's dispersion.", "check_against_measurements": {"summary": "Against measurements on dense films and bulk glasses of oxides and oxynitrides, this method's mean error, and its root-mean-square error in a change, were: density 1% low and 5% (45 cases); Young's modulus 18% low and 21% (29 cases); index 1% high and 3% (34 cases); dielectric constant κ 3% low and 37% (76 cases); Tauc gap 13% low and 23% (31 cases, and 1 with no value). Over amorphous materials of all sorts, they were 1% high and 2% for 50 bond lengths, and 1% high and 13% for 53 coordination numbers. No formation energy or thermal conductivity was compared.", "properties": {"density": {"bar": "met", "least_change_taken_as_resolved": "12%"}, "Young's modulus": {"bar": "missed, with an error in a change of 21% (23% among films), against a bar of 11% and 64% for predicting no change", "least_change_taken_as_resolved": "26%"}, "refractive index": {"bar": "missed, with an error in a change of 4.1% among films, against a bar of 3.5% and 19% for predicting no change", "least_change_taken_as_resolved": "7%"}, "dielectric constant κ": {"bar": "missed, with an error in a change of 37% (45% among films), against a bar of 15% and 90% for predicting no change", "least_change_taken_as_resolved": "57%"}, "Tauc gap": {"bar": "missed, with an error in a change of 23%, against a bar of 9% and 39% for predicting no change", "least_change_taken_as_resolved": "26%"}, "mean bond length": {"bar": "missed, with an error in a change of 2.7% among films, against a bar of 2% and 22% for predicting no change", "least_change_taken_as_resolved": "4%"}, "mean coordination number": {"bar": "missed, with an error in a change of 13% (15% among films), against a bar of 10% and 69% for predicting no change", "least_change_taken_as_resolved": "17%"}}}, "known_limit": "In the comparison with measurements, five of nine films with much La or Zr had a calculated κ of 1.6 to 1.8 times the measured one, though two of LaLuO₃ had a third too little. So a rise in κ that comes from adding either may not be real.", "atoms_in_the_cell": {"La": 12, "O": 64, "Y": 12, "Zr": 14}, "density_g_per_cm3": 5.428, "youngs_modulus_gpa": 108.16, "mean_coordination": 6.105, "mean_bond_length_angstrom": 2.279, "formation_energy_ev_per_atom": -3.722, "bulk_modulus_gpa": 109.569, "shear_modulus_gpa": 40.495, "failures": [], "structure_from_the_learned_potential": {"cubic_cell_side_angstrom": 11.556, "positions_angstrom": {"La": [[11.093, 0.407, 8.985], [6.598, 6.173, 8.256], [3.541, 9.966, 4.08], [6.845, 8.926, 5.547], [6.016, 1.677, 3.65], [5.652, 5.802, 3.79], [7.774, 10.145, 9.315], [1.322, 1.436, 5.663], [6.227, 2.037, 9.89], [9.851, 2.458, 3.853], [8.586, 0.472, 0.785], [6.871, 8.694, 1.677]], "O": [[8.47, 10.514, 5.342], [2.803, 5.764, 3.805], [9.083, 4.717, 4.937], [5.589, 10.949, 5.12], [6.181, 3.822, 8.354], [10.451, 0.928, 5.677], [1.715, 10.956, 9.388], [3.806, 5.095, 0.057], [5.8, 5.031, 6.029], [8.809, 9.995, 1.681], [4.449, 1.154, 2.124], [0.687, 1.833, 10.785], [6.85, 0.253, 7.758], [0.126, 9.649, 1.08], [2.591, 3.586, 6.343], [9.45, 10.795, 7.832], [0.421, 3.273, 4.409], [4.34, 10.442, 8.149], [6.11, 3.454, 0.187], [2.156, 8.768, 5.887], [4.747, 7.845, 4.995], [8.045, 2.183, 2.242], [5.115, 3.723, 2.974], [10.567, 4.261, 10.944], [8.698, 2.309, 10.601], [3.885, 5.793, 7.75], [1.699, 3.481, 1.708], [5.212, 10.134, 2.194], [6.499, 11.421, 11.199], [4.116, 9.59, 11.01], [7.532, 7.525, 3.765], [8.737, 2.416, 7.844], [5.306, 2.278, 5.906], [11.012, 1.25, 1.828], [0.534, 10.829, 7.039], [10.3, 4.08, 2.095], [2.36, 11.113, 0.9], [1.979, 0.259, 3.673], [11.204, 6.261, 4.087], [0.906, 5.769, 6.445], [7.537, 5.494, 1.761], [10.092, 7.327, 1.415], [7.92, 1.965, 5.122], [10.805, 4.387, 7.88], [11.253, 8.263, 10.423], [1.198, 5.582, 9.421], [3.023, 3.816, 9.099], [4.133, 1.512, 11.078], [4.339, 1.76, 8.233], [5.234, 6.96, 1.713], [11.43, 10.022, 3.769], [0.974, 2.131, 7.997], [2.859, 8.265, 8.663], [2.313, 8.627, 2.546], [7.949, 8.476, 11.014], [7.895, 5.079, 10.247], [9.691, 10.795, 10.629], [8.591, 5.316, 7.544], [6.418, 8.551, 8.083], [2.259, 7.261, 11.171], [0.968, 6.113, 1.71], [9.898, 7.736, 6.215], [5.109, 6.866, 9.993], [3.079, 11.45, 6.193]], "Y": [[8.416, 3.819, 0.718], [10.556, 9.864, 5.784], [4.016, 3.098, 1.185], [1.729, 9.428, 11.023], [9.154, 6.081, 3.06], [0.226, 8.099, 2.792], [7.543, 3.709, 6.368], [6.02, 5.632, 0.1], [2.573, 1.581, 9.58], [0.116, 6.304, 11.201], [3.078, 6.833, 1.599], [2.92, 6.749, 5.928]], "Zr": [[4.397, 3.682, 7.232], [0.073, 2.925, 0.719], [10.384, 5.841, 6.235], [5.018, 0.399, 6.819], [9.849, 8.972, 0.155], [0.774, 11.249, 2.253], [9.268, 3.941, 9.191], [3.156, 5.873, 9.791], [1.259, 4.215, 7.844], [4.635, 8.804, 9.286], [8.592, 0.629, 6.528], [2.302, 10.014, 7.473], [4.46, 11.307, 0.682], [1.046, 4.848, 3.366]]}}, "structure_relaxed_by_dft": {"cubic_cell_side_angstrom": 11.548, "positions_angstrom": {"La": [[11.079, 0.425, 8.994], [6.637, 6.172, 8.276], [3.528, 9.989, 4.074], [6.821, 8.928, 5.535], [6.009, 1.688, 3.649], [5.608, 5.821, 3.803], [7.749, 10.137, 9.297], [1.304, 1.453, 5.676], [6.228, 2.023, 9.879], [9.834, 2.469, 3.845], [8.589, 0.442, 0.79], [6.862, 8.665, 1.65]], "O": [[8.472, 10.49, 5.359], [2.828, 5.787, 3.824], [9.061, 4.703, 4.917], [5.578, 10.991, 5.109], [6.194, 3.823, 8.362], [10.441, 0.925, 5.66], [1.724, 10.96, 9.386], [3.794, 5.079, 0.069], [5.813, 5.087, 6.059], [8.814, 9.941, 1.662], [4.438, 1.136, 2.136], [0.718, 1.823, 10.82], [6.848, 0.286, 7.771], [0.125, 9.619, 1.052], [2.609, 3.529, 6.341], [9.44, 10.79, 7.833], [0.406, 3.293, 4.423], [4.361, 10.438, 8.147], [6.116, 3.434, 0.192], [2.112, 8.806, 5.874], [4.713, 7.897, 4.968], [8.018, 2.147, 2.244], [5.114, 3.739, 2.964], [10.568, 4.243, 10.917], [8.706, 2.282, 10.596], [3.833, 5.794, 7.742], [1.703, 3.498, 1.73], [5.248, 10.136, 2.192], [6.508, 11.39, 11.179], [4.13, 9.56, 11.005], [7.506, 7.499, 3.762], [8.772, 2.403, 7.829], [5.361, 2.318, 5.928], [10.99, 1.246, 1.821], [0.522, 10.846, 7.052], [10.269, 4.082, 2.073], [2.374, 11.087, 0.898], [1.931, 0.263, 3.683], [11.189, 6.257, 4.077], [0.932, 5.753, 6.404], [7.528, 5.48, 1.756], [10.092, 7.291, 1.388], [7.916, 1.958, 5.12], [10.813, 4.398, 7.865], [11.25, 8.226, 10.384], [1.192, 5.57, 9.417], [3.03, 3.815, 9.101], [4.145, 1.502, 11.074], [4.339, 1.775, 8.244], [5.225, 6.945, 1.704], [11.393, 10.011, 3.741], [0.964, 2.151, 8.025], [2.83, 8.28, 8.65], [2.301, 8.637, 2.547], [7.942, 8.439, 10.979], [7.899, 5.071, 10.246], [9.677, 10.768, 10.611], [8.607, 5.301, 7.534], [6.41, 8.532, 8.043], [2.249, 7.248, 11.162], [0.972, 6.107, 1.722], [9.922, 7.727, 6.214], [5.099, 6.851, 9.985], [3.077, 11.478, 6.211]], "Y": [[8.402, 3.798, 0.713], [10.568, 9.861, 5.782], [4.008, 3.084, 1.199], [1.728, 9.407, 10.998], [9.141, 6.07, 3.053], [0.214, 8.095, 2.781], [7.518, 3.701, 6.36], [6.012, 5.606, 0.104], [2.572, 1.585, 9.589], [0.112, 6.28, 11.201], [3.072, 6.84, 1.593], [2.909, 6.806, 5.94]], "Zr": [[4.395, 3.703, 7.248], [0.078, 2.935, 0.738], [10.382, 5.826, 6.221], [5.013, 0.43, 6.827], [9.84, 8.934, 0.114], [0.767, 11.228, 2.23], [9.275, 3.935, 9.174], [3.151, 5.851, 9.797], [1.272, 4.228, 7.832], [4.625, 8.783, 9.267], [8.597, 0.631, 6.526], [2.298, 10.039, 7.475], [4.473, 11.287, 0.672], [1.071, 4.864, 3.394]]}}, "run_times": ["melt and quench on the learned potential PET-MAD-S 1.6 (with VASP's single points, to correct its pressure), 6 runs (102 atoms): 6,459 to 11,105 s each on 4 vCPUs (AMD EPYC).", "r²SCAN+rVV10 relaxation in VASP, 6 runs (102 atoms): 510 to 1,519 s each on 16 vCPUs (AMD EPYC, Intel Xeon).", "r²SCAN response to a field in VASP, 4 runs (102 atoms): 1,687 to 3,052 s each on 16 vCPUs (AMD EPYC, Intel Xeon).", "r²SCAN+rVV10 force constants in VASP, 4 runs (102 atoms): 654 to 1,166 s each on 16 vCPUs (AMD EPYC, Intel Xeon).", "r²SCAN+rVV10 elastic constants in VASP, 6 runs (102 atoms): 1,091 to 1,703 s each on 16 vCPUs (AMD EPYC, Intel Xeon).", "HSE06 levels in VASP, 4 runs (102 atoms): 421 to 681 s each on 16 vCPUs (AMD EPYC, Intel Xeon).", "r²SCAN optical spectrum in VASP, 4 runs (102 atoms): 972 to 1,238 s each on 16 vCPUs (AMD EPYC)."]}